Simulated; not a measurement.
{"film": "amorphous In–Zn oxide (In:Zn = 1:2)", "defect": "one H in an oxygen vacancy", "method": "Plane-wave PAW DFT in VASP 6.6.1, with the potentials In_d, Ga_d_GW, Zn, O and H, at 450 eV, in a periodic amorphous cell of about 72 metal atoms, made self-consistent at the one k-point (¼, ¼, ¼). Each run begins with a rough one in PBEsol, which in a charged cell gives a BRMIX warning, as it starts from neutral atoms. Every run is a single point at a structure that r²SCAN relaxed in our DFT code, in a cell that a learned potential had quenched. A defect's structure is a minimum from a search about one site. It needn't be the lowest there, nor its charge the stable one. The cell has one defect for about 100 O, and a uniform background cancels any charge. Its O are matched to the perfect film's by the least movement, which also names any vacant site, and a distance from the defect is from the nearest of that site and its H. r²SCAN and LAK are meta-GGAs, and HSE06 is a screened hybrid. A quadrupole coupling, as NMR sees it, is C_Q = eQV_zz/h, where V_zz is the largest principal value in size of the electric field gradient at the nucleus, with the atoms at rest and no spin. η is that tensor's asymmetry, from 0 to 1, and near 1 the sign of C_Q means little. Q is 2.85783 for ²H, −25.58 for ¹⁷O, 772 for ¹¹⁵In, 107 for ⁷¹Ga and 122 for ⁶⁷Zn, in mb (Pyykkö, Mol. Phys. 116, 1328, 2018), the last good to 8%. The cores are frozen, so their polarisation is left out. The atoms described are any H, any hydroxyl's O, the nearest metal to any H on metal and, where electrons are trapped, the nearby metal or pair of metals whose spheres gain most s electrons in r²SCAN. Beside an H, those must also match the metals that hold the electrons in our DFT code. If that leaves no O or no metal, the most changed one is added, which is that within 4 Å whose 1s level the defect moves most, up or down. In, Ga and Zn count as bonded to O within 2.65, 2.35 and 2.5 Å, and to H within 2.45, 2.2 and 2.25, and H to O within 1.3.", "film's_making": "The film is modelled by 7 cubic, periodic and stoichiometric cells of 156 atoms, with no surface and no hydrogen of their own. A learned potential cooled each from a melt, at 10 K/ps from 1,900 to 700 K, at no pressure. 1 more of this film's cells was dropped for beginning to crystallise. r²SCAN relaxed the cells to zero pressure, though a cube keeps a shear stress of about 1 GPa, and aged them: it put a vacancy (neutral, and +2) or a proton at each O, or a hydride beside each metal atom, relaxed, undid that and relaxed again, and kept any form that was over 0.04 eV lower with no O–O or metal–metal bond. A wider search can still find lower ones. A sputtered or ALD film isn't made so, and its structure may differ.", "known_errors": "Against PySCF's r²SCAN with all electrons in 11 small molecules, the gradients at In, Ga and Zn were on average 10 to 12% too small with the usual potentials, and 2 to 4% with semicore ones, which free the next s and p shells. With either they were about 4% too small at O, and 3% too large at H. In four cells of amorphous InGaZnO₄, semicore potentials raised In's by 10%, Ga's by 9% and Zn's by 4%. No value here is corrected for that. In five defects' cells with the usual potentials, a cutoff of 600 eV or four k-points moved an element's in r²SCAN by under 1% on average. No larger cell was tried, and no second code has repeated a film.", "lab_check": "Against seven measured couplings of Zn, Ga and O in crystalline oxides and hydroxides, r²SCAN's median miss was 20%, which misses our bar of 15%, LAK's 20% and HSE06's 18%. r²SCAN's were 20 to 26% too small at three Ga, 43% at the one Zn, and up to 17% too large at three O. With semicore potentials, which we tried afterwards, its median miss was 18%. We found none at In or H, or in a film.", "series": "Quadrupole couplings: single H atoms in oxygen vacancies in amorphous In–Zn oxide (In:Zn = 1:2)", "cell": {"name": "cell 5, site 111", "atoms_with_no_defect": "In24 Zn48 O84", "side_Å": 12.48, "film's_density_g/cm³": 6.17}, "charge": "+1", "hydrogen_is": "H on metal", "metals_about_the_vacant_site_in_the_perfect_film": "InZn3", "atoms_within_4_Å_of_the_defect_or_described_below,_by_their_numbers_in_this_cell,_xyz_in_Å": "the vacant site: 0.49 0.49 -0.20; H 155: 0.00 0.00 0.00; Zn 40: -0.19 0.27 1.60; Zn 41: 1.08 -1.33 -0.12; O 99: 2.17 1.54 0.66; In 14: -0.79 2.28 -1.10; O 82: 1.07 1.96 -2.09; Zn 50: 2.72 1.83 -1.13; O 112: -1.25 0.60 -2.50; O 144: -0.25 -2.87 -0.13; O 135: 1.38 -1.67 -1.99; In 8: 0.62 -0.08 -3.12; O 109: -2.00 0.56 2.14; O 107: -0.50 3.13 0.83; O 105: 0.54 -1.15 2.79; O 73: 2.73 -1.43 0.88; Zn 54: -2.08 -2.54 0.40; Zn 52: 3.34 0.32 1.55; In 0: 1.51 3.02 1.87; O 78: 0.35 1.73 3.03; O 152: -3.21 -1.28 -0.47; Zn 56: -3.16 0.21 -1.72; O 93: -2.96 1.97 -0.80; O 113: 3.81 0.38 -1.76; Zn 33: -3.45 1.45 0.99; In 18: -0.08 -3.29 -2.25; Zn 59: 1.95 -2.47 2.44", "about_this_form": ["The film doesn't go back once this defect is undone, so its changes include a lasting rearrangement."], "nuclei": [{"nucleus": "²H of atom 155", "is": "an H on metal", "neighbours_(and_how_many_O_each_metal_has)": "Zn at 1.63 Å (3 O), Zn at 1.72 Å (3 O); nearest O at 2.74 and 2.86 Å", "C_Q_MHz": {"r²SCAN": -0.047, "LAK": -0.048, "HSE06": -0.049}, "η": {"r²SCAN": 0.93, "LAK": 0.92, "HSE06": 0.91}}, {"nucleus": "¹⁷O of atom 135", "is": "the most changed O within 4 Å", "neighbours_(and_how_many_O_each_metal_has)": "Zn at 1.92 Å (3 O), In at 2.10 Å (5 O), Zn at 2.11 Å (5 O), In at 2.19 Å (5 O)", "from_the_defect_Å": 2.94, "in_the_perfect_film": "Zn at 1.97 Å (4 O), In at 2.06 Å (4 O), Zn at 2.11 Å (4 O), In at 2.25 Å (5 O)", "moved_from_there_Å": 0.23, "in_the_perfect_film_in_r²SCAN": {"C_Q_MHz": 1.73, "η": 0.8}, "C_Q_MHz": {"r²SCAN": 1.2, "LAK": 1.19, "HSE06": 1.2}, "η": {"r²SCAN": 0.82, "LAK": 0.72, "HSE06": 0.89}}, {"nucleus": "⁶⁷Zn of atom 40", "is": "the nearest metal to an H on metal", "neighbours": "O at 1.91, 1.99 and 2.11 Å; H at 1.63 Å; nearest metal Zn at 2.67 Å", "from_the_defect_Å": 1.63, "in_the_perfect_film": "O at 1.90, 1.92, 1.99 and 2.14 Å; nearest metal Zn at 2.72 Å", "moved_from_there_Å": 0.1, "in_the_perfect_film_in_r²SCAN": {"C_Q_MHz": 25.7, "η": 0.77}, "C_Q_MHz": {"r²SCAN": 21.5, "LAK": 22.0, "HSE06": 22.3}, "η": {"r²SCAN": 0.61, "LAK": 0.6, "HSE06": 0.63}}], "other_atoms_within_4_Å": {"columns": "the atom (and its neighbours), its distance from the defect in Å, C_Q in MHz in the perfect film in r²SCAN, the same here in r²SCAN, LAK and HSE06, and η here in r²SCAN", "rows": ["Zn 41 (3 O and 1 H, was 4 O) 1.72 -11.7 17.1 17.4 17.5 0.58", "O 99 (InZn2, was InZn3) 2.16 -2.85 3.88 3.68 4.00 0.34", "In 14 (5 O, was 6 O) 2.37 -54 139 139 147 0.76", "O 82 (In2Zn2, was InZn3) 2.46 2.08 -1.24 -1.13 -1.34 0.83", "Zn 50 (4 O) 2.76 18.4 19.3 19.6 19.6 0.26", "O 112 (In2Zn2) 2.86 -3.24 -3.10 -2.92 -3.29 0.78", "O 144 (InZn3) 2.88 0.74 -0.75 -0.68 -0.88 0.81", "In 8 (5 O, was 4 O) 2.98 158 -283 -282 -300 0.42", "O 109 (InZn3) 2.98 -1.87 -2.05 -1.91 -2.17 0.67", "O 107 (In2Zn, was In3Zn) 3.00 -1.96 -3.56 -3.41 -3.73 0.51", "O 105 (Zn4) 3.06 1.68 1.71 1.62 1.76 0.56", "O 73 (InZn3) 3.15 2.88 2.80 2.67 2.92 0.62", "Zn 54 (4 O) 3.31 21.4 23.6 24.0 23.8 0.55", "Zn 52 (4 O) 3.36 -13.5 9.4 9.4 9.6 0.20", "In 0 (5 O) 3.42 250 -280 -279 -297 0.87", "O 78 (In2Zn2) 3.47 2.31 2.14 2.02 2.28 0.62", "O 152 (Zn4) 3.49 -1.48 -1.61 -1.49 -1.69 0.51", "Zn 56 (5 O, was 4 O) 3.60 24.8 17.3 17.7 17.8 0.32", "O 93 (InZn3) 3.64 -1.49 -1.89 -1.77 -1.92 0.55", "O 113 (InZn3) 3.67 1.70 2.29 2.19 2.28 0.29", "Zn 33 (4 O) 3.87 -20.0 -20.4 -20.8 -21.4 0.83", "In 18 (5 O) 3.98 245 225 223 238 0.75", "Zn 59 (4 O) 3.98 38.7 37.9 38.5 38.1 0.25"]}, "run_times": ["r²SCAN ground state, with core levels and field gradients, in VASP, 2 runs (156 atoms): 573 to 688 s each on 16 vCPUs (AMD EPYC).", "LAK ground state, with core levels and field gradients, in VASP (156 atoms): 666 s on 16 vCPUs (AMD EPYC).", "HSE06 ground state, with core levels and field gradients, in VASP (156 atoms): 2,319 s on 16 vCPUs (AMD EPYC)."]}